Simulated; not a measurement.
{"formula": "C7H6Cl4N2O2", "space_group": "Cc", "property": "refractive index and optical absorption", "method": {"name": "r²SCAN+rVV10 by independent particles, moved to HSE06's gap, without excitons, local fields, phonons or spin–orbit coupling", "program": "dft", "known_error": "In our tests on three crystals of molecules or rare-gas atoms the refractive index was 6 to 9% too high, partly because their relaxed cells are denser than the measured ones."}, "notes": ["Local fields, which are strong in a molecule or a molecular ion, would lower the index most along its bonds, and can halve the birefringence, though they hardly changed a carbonate's.", "The onsets rest on HSE06's gap, which is too narrow in such crystals, and leave out excitons, which lower a real edge and so take back much of that error, or reverse it. In our two tests, that gap lay 0.3 and 0.4 eV above the measured edge of absorption.", "Coordinates of k are in the reciprocal axes of the conventional cell.", "The remaining notes are on the crystal's structure and ground state.", "In a crystal of molecules, the gap in r²SCAN+rVV10 was typically 35 to 45% narrower than by G₀W₀ in our tests."], "values": {"refractive_index_at_long_wavelengths": 1.75, "electronic_permittivity": 3.07, "refractive_index_at_589_nm": 1.79, "refractive_index_at_589_nm_by_polarisation": {"along b": 1.66, "at 22° from a": 1.75, "at 20° from c": 1.96}, "birefringence_at_long_wavelengths": 0.264, "birefringence_at_589_nm": 0.304, "abbe_number": 23, "onset_of_direct_absorption_at_1_per_μm_eV": 3.82, "onset_above_band_gap_eV": 0.03, "onset_of_direct_absorption_at_10_per_μm_eV": 3.86, "direct_absorption_at_589_nm_per_μm": 0, "efficiency_of_an_ideal_solar_cell_0.5_μm_thick_by_direct_absorption_percent": 0.2}, "structure": {"cell": {"a": 5.551, "b": 17.193, "c": 11.275, "beta": 92.46}, "sites": [["C", "4a", 0, 0.0972, 0], ["C", "4a", -0.0128, 0.3891, 0.9538], ["C", "4a", 0.0767, 0.3786, 0.0713], ["C", "4a", 0.112, 0.3606, 0.8614], ["C", "4a", 0.2913, 0.3411, 0.0919], ["C", "4a", 0.3317, 0.3205, 0.884], ["C", "4a", 0.3639, 0.3242, 0.4699], ["H", "4a", 0.0665, 0.2196, 0.518], ["H", "4a", 0.0443, 0.3667, 0.7705], ["H", "4a", 0.1122, 0.2423, 0.3207], ["H", "4a", 0.3722, 0.3314, 0.1798], ["H", "4a", 0.3187, 0.0802, 0.4372], ["H", "4a", 0.3965, 0.2923, 0.7135], ["O", "4a", 0.2798, 0.2894, 0.5568], ["O", "4a", 0.3604, 0.3041, 0.3648], ["N", "4a", 0.4126, 0.3138, -0.0011], ["N", "4a", 0.461, 0.2899, 0.7995], ["Cl", "4a", 0.3071, 0.1228, 0.0347], ["Cl", "4a", 0.3788, 0.4512, 0.6228], ["Cl", "4a", 0.4138, 0.0887, 0.688], ["Cl", "4a", 0.4866, 0.4668, 0.3764]], "relaxed_in": "r²SCAN+rVV10", "starting_structure": "a measured one from the Crystallography Open Database"}, "ground_state": {"method": "r²SCAN+rVV10", "program": "dft", "energy_above_hull_meV_per_atom": 207, "magnetic_order": "none"}, "notes_on_the_results": {"notes": ["Every transition is moved up by 0.83 eV, which makes the least direct gap 3.80 eV, as in HSE06. That is also its band gap, to within 0.02 eV.", "The transition across r²SCAN+rVV10's least direct gap, at a point near k = (0.52, 0, −0.17), is forbidden or nearly so: its Kane energy 2|p|²/m is under 0.01 eV. The first transition at that point whose mean Kane energy is 1 eV or more lies 1.31 eV higher. But absorption is strong just above that gap, so the transition across the least direct gap doesn't describe the edge.", "Some polarisation reaches 1 per μm at 3.80 eV, and at 4.74 eV all of them do, a spread of 0.93 eV. The first polarisation lies nearly perpendicular to the ab plane and the last at 25° from a, 70° apart. In between, the strongest absorption falls back to 0.10 per μm, at 4.40 eV.", "Up to 11 eV, the mean ε₂, smoothed by 0.1 eV, has 5 peaks, of which the lowest in energy and the most prominent are 1.4 at 4.0 eV, 3.6 at 5.3 eV, 1.6 at 7.0 eV and 2.5 at 8.2 eV."]}, "run_times": {"this_property": ["HSE06 single point with band energies (42 atoms, 24 k-points, bands at 5 k-points): 52 s on 32 vCPUs (AMD EPYC).", "r²SCAN+rVV10 single point with independent-particle optics (42 atoms, 45 k-points, 203 bands, k·p interpolation between the k-points): 45 s on 16 vCPUs (AMD EPYC).", "r²SCAN+rVV10 single point with independent-particle optics (42 atoms, 45 k-points, 1 k-point for the optics, 64 empty bands): 53 s on 16 vCPUs (Intel Xeon).", "Together these used 54 vCPU-minutes."]}}